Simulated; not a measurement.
{"formula": "YMnFe", "space_group": "Imma", "property": "altermagnetism and spin splitting", "method": {"name": "r²SCAN", "program": "dft", "known_error": "Its classing of a given order agreed with a second analysis for all 137 antiferromagnets in our tests, so it is as sure as the calculated order and structure."}, "notes": ["The remaining notes are on the crystal's structure and ground state.", "r²SCAN puts the magnetic metals Cr, Fe and Co too low in energy beside many of their compounds, so one that has been made can seem unstable, most of all where that element is among its competing phases.", "r²SCAN can give a metal moments that are too large, or that the real one lacks, and can choose the wrong order.", "r²SCAN's large moments on Mn made several metals' volumes over 5% too large in our tests."], "caution": "The crystal's structure or ground state is in some doubt; see the notes after the results.", "values": {"is_altermagnet": false, "largest_spin_moment_within_a_sphere_μB": 3.65, "best_other_order_less_best_altermagnet_meV_per_magnetic_atom": -61}, "structure": {"cell": {"a": 5.285, "b": 5.389, "c": 7.735}, "sites": [["Y", "4e", 0, 0.25, 0.6225], ["Mn", "4a", 0, 0, 0], ["Fe", "4c", 0.25, 0.25, 0.25]], "relaxed_in": "r²SCAN", "starting_structure": "a calculated one from the Alexandria database"}, "ground_state": {"method": "r²SCAN", "program": "dft", "energy_above_hull_meV_per_atom": 120, "magnetic_order": "antiferromagnetic"}, "notes_on_the_results": {"notes": ["In the calculated order, spins are parallel out to 2.64 Å, and opposed in all of the Mn–Mn pairs at 2.69 Å and in half of the Fe–Mn pairs at 2.70 Å. The real crystal's pattern can be another.", "It isn't an altermagnet, since a translation takes one spin's atoms to the other's, which makes the two spins' bands the same at every k-point. Of the orders that were searched, the best altermagnet lies 61 meV per Mn or Fe atom higher. That compares the best order of each sort on the structure and k-points of the search's rougher runs, and so leaves out what each gains by relaxing.", "The remaining notes are on the crystal's structure and ground state.", "In its magnetic order, a distortion shifts atoms by up to 0.09 Å, which is averaged out in the structure that is given."]}}